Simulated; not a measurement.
{"formula": "K4PdPu3O12", "space_group": "Im-3m", "property": "relaxed structure and formation energy", "method": {"name": "r²SCAN+U (U = 1 eV on Pu)", "program": "dft", "known_error": "On 18 oxides and halides of Np and Pu in our tests, each left out of the fit of its elements' energies, it missed measured formation enthalpies by 0.04 eV per atom on average, but, partly against estimated enthalpies, it put some halides 0.05 to 0.27 too low."}, "notes": ["A learned potential took the relaxation's first steps, and DFT finished it. No distortion of lower symmetry was looked for, except any that an order of spins or orbitals brings, so the crystal may be unstable against one.", "The values with spin–orbit coupling rest on a further run, with no atom moved and the spins started along c. All the others leave it out.", "The hull is built from a list of measured and predicted phases of these elements, in the same method. Most of those were relaxed by a learned potential and then loosely by DFT, which in a few left the potential's cell as it was.", "The energies of the metals with a U, and of O₂, F₂ and Cl₂, each have a shift that is fitted to measured formation enthalpies.", "The density takes Pu's mass number as 244.", "A label such as O1 counts that element's sites, in the structure's order.", "The formation energy is relative to bcc K, fcc Pd (ferromagnetic in r²SCAN, unlike the real metal; the moments lower that metal by about 10 meV per Pd atom), Pu's fitted energy and O₂'s fitted energy.", "Our list of phases has no other structure of this formula, so none was compared.", "The moments on plutonium are the spins alone, without the orbital moment, which opposes the spin and is usually as large or larger. The real moments on plutonium, and their order, may be quite different, or they may vanish.", "Plutonium has no stable isotope, so this crystal is radioactive.", "The formation energy isn't corrected for spin–orbit coupling.", "r²SCAN+U can choose the wrong magnetic order, or give one to a crystal that really has none."], "caution": "Some of these results are doubtful; see the notes after them.", "structure": {"cell": {"a": 8.401}, "sites": [["K", "8c", 0.25, 0.25, 0.25], ["Pd", "2a", 0, 0, 0], ["Pu", "6b", 0, 0.5, 0.5], ["O", "12d", 0.25, 0, 0.5], ["O", "12e", 0.2665, 0, 0]], "relaxed_in": "r²SCAN+U (U = 1 eV on Pu)", "before_relaxation": {"source": "a calculated one from the Alexandria database", "space_group": "Im-3m", "cell": {"a": 8.483}, "sites": [["K", "8c", 0.25, 0.25, 0.25], ["Pd", "2a", 0, 0, 0], ["Pu", "6b", 0, 0.5, 0.5], ["O", "12d", 0.25, 0, 0.5], ["O", "12e", 0.268, 0, 0]]}}, "values": {"formation_energy_eV_per_atom": -2.291, "energy_above_hull_meV_per_atom": 69, "band_gap_eV": 0.75, "density_g_per_cm3": 6.65, "volume_Å3_per_atom": 14.82, "magnetic_order": "ferromagnetic", "kind_of_order_is_decided_in_this_method": true, "net_moment_μB_per_formula_unit": 8.0, "band_gap_with_spin_orbit_eV": 0.68, "dimensions_of_bonding": 3, "is_polar": false, "nearest_neighbours_Å": {"Pu–O": 1.96, "Pd–O": 2.24, "K–O": 2.97}, "neighbours": {"K": "12 O at 2.97 Å [KO₁₂ cuboctahedron]", "Pd": "6 O at 2.24 Å [PdO₆ octahedron]", "Pu": "6 O (2 at 1.96 and 4 at 2.10 Å) [PuO₆ octahedron]", "O1": "2 Pu at 2.10 Å (180° apart) and 4 K at 2.97 Å", "O2": "1 Pu at 1.96 Å, 1 Pd at 2.24 Å and 4 K at 2.97 Å"}, "shortest_distances_of_other_pairs_Å": {"K–Pd": 3.64, "K–Pu": 3.64}, "lowest_mixture_of_other_formulas": [{"formula": "K2PuO4", "space_group": "I4/mmm", "share_of_atoms": 0.467, "formation_energy_eV_per_atom": -2.456, "structure_is_from": "the Materials Project"}, {"formula": "K2Pd3O7", "space_group": "Pnma", "share_of_atoms": 0.2, "formation_energy_eV_per_atom": -0.974, "structure_is_by_analogy": true}, {"formula": "K2Pu2O7", "space_group": "P-1", "share_of_atoms": 0.183, "formation_energy_eV_per_atom": -2.598, "structure_is_by_analogy": true}, {"formula": "PuO2", "space_group": "Fm-3m", "share_of_atoms": 0.15, "formation_energy_eV_per_atom": -3.613, "structure_is_from": "the Materials Project"}], "energy_above_that_mixture_meV_per_atom": 69}, "notes_on_the_results": {"notes": ["Through its 6 O, Pd shares corners with 6 Pu. Through its 6 O, Pu shares corners with 2 Pd and 4 Pu (Pu–O–Pu 180°). That count leaves out K.", "Occupations of the f shells' natural orbitals, out of 1 for each spin, with U = 1 eV on Pu: Pu, majority 0.99, 0.96, 0.62, 0.34 × 2, 0.26 × 2 and minority 0.24 × 3, 0.15 × 2, 0.08, 0.00. These 5f orbitals are found without spin–orbit coupling, which would mix them, so the real states are combinations of them.", "The electrons with a U may settle in several states, and this is the lowest that a search found in this cell. The orbitals with a U have less symmetry than the starting structure, and the atoms were free to follow.", "Whether the band gap is direct is left open, since the calculated cell is nearly 4 copies of a smaller one, whose bands it folds together.", "The crystal has moments on Pd, which has no U, and in our tests on such compounds the gap in r²SCAN+U was typically a third of HSE06's."]}, "run_times": {"relaxation_and_ground_state": ["The learned potential PET-OMat, first guess at the structure, which DFT may not use (20 atoms): 10 s on 4 vCPUs (AMD EPYC).", "r²SCAN+U single point, 10 runs (20 atoms): from 29 s (3×3×3 k-mesh, spin-polarised, light settings) to 85 s (45 k-points, spin-polarised, light settings) on 4 vCPUs (Intel Xeon), summing to 8.3 min.", "r²SCAN+U single point, 7 runs (spin-polarised): from 29 s (40 atoms, 3×3×3 k-mesh, light settings) to 5.3 min (80 atoms, 16 k-points, light settings) on 16 vCPUs (Intel Xeon), summing to 12 min.", "r²SCAN+U search for the lowest filling of the orbitals, 2 runs (20 atoms, 2×2×2 k-mesh, spin-polarised, light settings): 47 s to 8.4 min each on 4 vCPUs (Intel Xeon).", "r²SCAN+U relaxation, 5 runs (spin-polarised): from 77 s (20 atoms, 5×5×5 k-mesh, 2 steps) to 5.2 min (40 atoms, 96 k-points, 5 steps) on 16 vCPUs (Intel Xeon), summing to 13 min.", "r²SCAN+U single point with band energies, 4 runs (20 atoms, spin-polarised): from 23 s (45 k-points, bands at 17 k-points) to 91 s (192 k-points, bands at 91 k-points) on 16 vCPUs, summing to 3.5 min.", "r²SCAN+U+SOC single point with band energies (20 atoms, 45 k-points, bands at 17 k-points): 3.9 min on 16 vCPUs (Intel Xeon).", "Together these used 10 vCPU-hours."]}}